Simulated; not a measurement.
{"formula": "MgZn6Ga", "space_group": "Pmm2", "property": "Bader charges", "method": {"name": "r²SCAN, with Bader's analysis of the density", "program": "our DFT code", "known_error": "In our tests on over 100 crystals, our DFT code's and VASP's mean charges of an element differed by 0.01 e in the median, and by about 0.3 e at most, in perchlorates, where our DFT code's match a calculation with all the electrons."}, "notes": ["Sites are numbered by element in the order of the structure's list, and are given only where an element's atoms differ by 0.05 e or more.", "A Bader charge is not an oxidation state: in a salt it's usually smaller, and in an alloy it also counts how the atoms share the space.", "Our own script averages the atoms' charges, and gives any maximum of the density on a bond between two like atoms of a non-metal or metalloid to those atoms.", "Electrons between the atoms, as in an electride, count as an atom's unless the density has a maximum there."], "caution": "The crystal's structure or ground state is in some doubt; see the notes after the results.", "structure": {"cell": {"a": 4.19, "b": 5.251, "c": 5.828}, "sites": [["Mg", "1a", 0, 0, 0], ["Zn", "1b", 0, 0.5, 0.1665], ["Zn", "1c", 0.5, 0, 0.658], ["Zn", "2g", 0, 0.2585, 0.5575], ["Zn", "2h", 0.5, 0.2404, 0.2409], ["Ga", "1d", 0.5, 0.5, 0.813]], "relaxed_in": "r²SCAN", "starting_structure": "a calculated one from the Alexandria database"}, "values": {"mean_charges_e": {"Mg": 1.56, "Zn": -0.25, "Ga": -0.03}, "charges_of_unlike_sites_e": {"Zn1": -0.49, "Zn2": -0.33, "Zn3": -0.07, "Zn4": -0.28}, "mean_basin_volumes_Å3": {"Mg": 6.6, "Zn": 17.1, "Ga": 19.1}}, "ground_state": {"method": "r²SCAN", "program": "our DFT code", "energy_above_hull_meV_per_atom": 86, "magnetic_order": "none"}, "notes_on_the_results": {"notes": ["The remaining notes are on the crystal's structure and ground state.", "The crystal's relaxation moved far from the starting structure."]}, "run_times": {"this_property": ["Our DFT code, r²SCAN single point with Bader charges (8 atoms, 672 k-points): 49 s on 4 vCPUs (AMD EPYC)."]}}